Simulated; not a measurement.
{"formula": "La2RhPt3As4", "space_group": "P-4m2", "property": "optical response and colour of a metal", "method": {"name": "r²SCAN", "program": "dft", "known_error": "In our tests on 21 metals, its reflectance near 633 nm missed the measured one by 4 percentage points in the median, but by 19 to 28 in copper, TiN and AuAl₂, and in an earlier test by 38 in VN."}, "notes": ["The spectrum is that of independent particles, without local fields or spin–orbit coupling. The free electrons' damping isn't calculated, but taken as 0.1 eV. The transitions between bands are smeared by 0.1 eV, and their lifetimes, which would smooth peaks and dips, are left out.", "A reflectance is a flat surface's at normal incidence, and the colour is that of its mirror reflection in daylight. They and ε are means over polarisations. The film is free-standing and has that mean ε, and the sunlight is AM1.5G. The sphere is far smaller than the wavelength, and a value for a range is a mean over photon energy.", "r²SCAN misplaces the f levels of La, so the transitions from or to them are unreliable.", "The lowest plasmon is taken as the first energy at which ε₁ rises through zero with an ε₂ under 2, or under 5 if that zero is sharp. The strongest peak of energy loss can lie far higher. Over 8 eV ε₁ often grazes zero, so the plasmon can be many eV wide, and another zero could have counted. Its energy hasn't been tested against measurement."], "structure": {"cell": {"a": 4.444, "c": 9.882}, "sites": [["La", "2g", 0, 0.5, 0.2479], ["Rh", "1a", 0, 0, 0], ["Pt", "1b", 0.5, 0.5, 0], ["Pt", "2g", 0, 0.5, 0.6189], ["As", "1c", 0.5, 0.5, 0.5], ["As", "1d", 0, 0, 0.5], ["As", "2g", 0, 0.5, 0.871]], "relaxed_in": "r²SCAN", "starting_structure": "a calculated one from the Alexandria database"}, "values": {"unscreened_plasma_energy_of_free_electrons_eV": 3.5, "least_unscreened_plasma_energy_over_polarisations_eV": 2.78, "polarisation_of_plasmon_and_onset": "across c", "lowest_plasmon_eV": 13.63, "interband_onset_eV": null, "reflectance_percent": {"450 nm": 46, "550 nm": 46, "633 nm": 49, "650 nm": 49}, "permittivity_at_633_nm": {"ε1": 3.4, "ε2": 18}, "interband_ε2": {"0.5 eV": 48, "0.75 eV": 46, "1 eV": 30, "1.25 eV": 18, "1.5 eV": 15, "2 eV": 17, "3 eV": 12, "5 eV": 8.6}, "colour_CIELAB": {"L*": 74, "a*": 1, "b*": 2, "C*": 2}, "sunlight_absorbed_by_an_opaque_piece_percent": 48, "daylight_through_a_10_nm_film_percent": 28, "width_of_hyperbolic_range_eV": 0.0, "absorption_of_a_small_sphere_in_water_um2_per_um3": {"400 to 700 nm": 16, "700 to 1350 nm": 7.1}, "mean_interband_ε2_from_800_to_2500_nm": 31}, "ground_state": {"method": "r²SCAN", "program": "dft", "energy_above_hull_meV_per_atom": 79, "magnetic_order": "none"}, "notes_on_the_results": {"notes": ["The free electrons' plasma energy is 3.50 eV (3.8 across c and 2.8 along c). The plasmon is given for light polarised across c, where the crystal conducts best. That polarisation's ε₁ first rises through zero at 1.38 eV, but with an ε₂ of 18 that is too damped to count as a plasmon. The lowest zero that is sharp, or has little loss, is the plasmon at 13.63 eV.", "For light polarised across c, the ε₂ of the transitions between bands is already over 1 at 0.3 eV, the lowest energy that is looked at, so no onset is given. A clear window, in which it stays under 1 just above the plasmon, is looked for only where the plasmon lies under 5 eV.", "The absorption of a small sphere of it in water has no strong, clear peak between 0.5 and 5 eV, but rises to 47 μm² per μm³ by 5 eV. The sphere's plasmon needs ε₁ near −3.5 and a small ε₂.", "From 6.23 eV to 7.01 eV, ε₁ is negative for one polarisation and positive for another, and that is the widest of several such stretches. But to count as hyperbolic it has to be larger in size than ε₂ in both, and no such range is 0.05 eV wide. Within that stretch it comes nearest at 6.72 eV, where ε is 0.54 + 8.2i across c and −0.56 + 7.4i along c."]}, "run_times": {"this_property": ["r²SCAN single point with independent-particle optics (10 atoms, 294 k-points, 147-point k-mesh for the optics, 179 bands, k·p interpolation between the k-points): 2.8 min on 4 vCPUs (AMD EPYC)."]}}